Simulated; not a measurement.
{"formula": "Mn2PtTe6", "space_group": "P-31m", "property": "relaxed structure and formation energy", "method": {"name": "r²SCAN+rVV10", "program": "dft", "known_error": "On layered crystals in our tests, it missed measured formation enthalpies by 0.08 eV per atom and volumes by 1.9% on average. Its competing phases and elements may have used any of our builds. Put on one zero, their energies agreed within 0.13 meV per atom in nine of ten, but about one magnetic run in fifty ended in another state."}, "notes": ["A learned potential took the relaxation's first steps, and DFT finished it. No distortion of lower symmetry was looked for, except any that an order of spins or orbitals brings, so the crystal may be unstable against one.", "The values with spin–orbit coupling rest on a further run, with no atom moved and the spins started along c. All the others leave it out.", "The hull is built from a list of measured and predicted phases of these elements, in the same method. Most of those were relaxed by a learned potential and then loosely by DFT, which in a few left the potential's cell as it was.", "In our tests the cohesive energies of 22 transition metals missed by 0.4 eV per atom on average, and a compound carries its elements' errors in proportion.", "The states at the Fermi level are averaged over about 0.1 eV.", "The formation energy is relative to antiferromagnetic δ-Mn (lower in r²SCAN+rVV10 than its usual form), fcc Pt and trigonal Te.", "Our list of phases has no other structure of this formula, so none was compared.", "r²SCAN+rVV10 can give a metal moments that are too large, or that the real one lacks, and can choose the wrong order."], "values": {"formation_energy_eV_per_atom": -0.388, "energy_above_hull_meV_per_atom": 28, "cohesive_energy_eV_per_atom": 3.51, "band_gap_eV": 0.0, "states_at_fermi_level_per_eV_per_atom": 0.38, "unenhanced_sommerfeld_coefficient_mJ_per_K2_per_mol_of_atoms": 0.89, "density_g_per_cm3": 7.56, "volume_Å3_per_atom": 26.14, "magnetic_order": "ferromagnetic", "kind_of_order_is_decided_in_this_method": true, "net_moment_μB_per_formula_unit": 6.5, "formation_energy_with_spin_orbit_eV_per_atom": -0.381, "band_gap_with_spin_orbit_eV": 0.0, "states_at_fermi_level_with_spin_orbit_per_eV_per_atom": 0.36, "dimensions_of_bonding": 2, "is_polar": false, "nearest_neighbours_Å": {"Pt–Te": 2.7, "Mn–Te": 2.73}, "neighbours": {"Mn": "6 Te at 2.73 Å [MnTe₆ octahedron, angles 85 to 94°]", "Pt": "6 Te at 2.70 Å [PtTe₆ octahedron, angles 86 to 94°]", "Te": "1 Pt at 2.70 Å and 2 Mn at 2.73 Å"}, "shortest_distances_of_other_pairs_Å": {"Mn–Mn": 3.98, "Mn–Pt": 3.98}, "lowest_mixture_of_other_formulas": [{"formula": "MnTe2", "space_group": "P-3m1", "share_of_atoms": 0.667, "formation_energy_eV_per_atom": -0.41, "structure_is_by_analogy": true}, {"formula": "PtTe2", "space_group": "P-3m1", "share_of_atoms": 0.333, "formation_energy_eV_per_atom": -0.427, "structure_is_from": "the Materials Project"}], "energy_above_that_mixture_meV_per_atom": 28}, "structure": {"cell": {"a": 6.888, "c": 5.726}, "sites": [["Mn", "2c", "1/3", "2/3", 0], ["Pt", "1a", 0, 0, 0], ["Te", "6k", 0.3302, 0, 0.2535]], "relaxed_in": "r²SCAN+rVV10", "before_relaxation": {"source": "a calculated one from the Alexandria database", "space_group": "P-31m", "cell": {"a": 6.898, "c": 5.752}, "sites": [["Mn", "2c", "1/3", "2/3", 0], ["Pt", "1a", 0, 0, 0], ["Te", "6k", 0.334, 0, 0.2527]]}}, "notes_on_the_results": {"notes": ["Through its 6 Te, Mn shares edges with 3 Mn and 3 Pt. Through its 6 Te, Pt shares edges with 6 Mn.", "The strongest bonds, judged by their lengths, form layers, and the shortest contact between those is Te–Te at 3.63 Å.", "The MnTe₂ in the mixture lies 5 meV per atom below a measured form, which is in space group Pa-3 (COD 1011352)."]}, "run_times": {"relaxation_and_ground_state": ["The learned potential PET-OMat, first guess at the structure, which DFT may not use (9 atoms): 9 s on 4 vCPUs (AMD EPYC).", "r²SCAN+rVV10 single point, 4 runs (9 atoms, spin-polarised): from 11 s (4×4×4 k-mesh) to 24 s (192 k-points, light settings) on 4 vCPUs, summing to 75 s.", "r²SCAN+rVV10 single point, 6 runs (18 atoms, spin-polarised, light settings): from 7 s (75 k-points) to 24 s (96 k-points) on 16 vCPUs (AMD EPYC), summing to 1.7 min.", "r²SCAN+rVV10 relaxation, 4 runs (spin-polarised): from 23 s (9 atoms, 441 k-points, 5 steps) to 92 s (18 atoms, 180 k-points, 6 steps) on 16 vCPUs (AMD EPYC), summing to 3.3 min.", "r²SCAN+rVV10 single point with band energies (9 atoms, 441 k-points, bands at 138 k-points, spin-polarised): 26 s on 16 vCPUs (AMD EPYC).", "r²SCAN+rVV10 single point with density of states (9 atoms, 96 k-points, 768-point k-mesh for the density of states, spin-polarised): 13 s on 16 vCPUs (AMD EPYC).", "r²SCAN+rVV10+SOC single point with density of states (9 atoms, 96 k-points, 768-point k-mesh for the density of states): 38 s on 16 vCPUs (AMD EPYC).", "Together these used 1.8 vCPU-hours."]}}